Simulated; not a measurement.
{"formula": "MnCo3Ga2", "space_group": "P-3m1", "property": "magnetic moments under pressure", "method": {"name": "r²SCAN, from cells of slightly less and more volume with the shape and atoms relaxed, at 0 K", "program": "dft", "known_error": "In our tests of r²SCAN on three strongly magnetic metals, the net moment's fall with pressure was within 12% of the measured one in two of them, but three times too small in YFe₂, and in 29 crystals whose d ln m/d ln V was 1 or more, another meta-GGA found no magnetic order in half, and typically differed by a factor of two in the rest."}, "notes": ["The remaining notes are on the crystal's structure and ground state.", "r²SCAN can give a metal moments that are too large, or that the real one lacks, and can choose the wrong order."], "values": {"log_moment_slope_with_log_volume": 1.51, "hydrostatic_bulk_modulus_GPa": 175}, "structure": {"cell": {"a": 4.032, "c": 9.896}, "sites": [["Mn", "2d", "1/3", "2/3", 0.1651], ["Co", "2c", 0, 0, 0.2544], ["Co", "2d", "1/3", "2/3", 0.4201], ["Co", "2d", "1/3", "2/3", 0.9176], ["Ga", "1a", 0, 0, 0], ["Ga", "1b", 0, 0, 0.5], ["Ga", "2d", "1/3", "2/3", 0.6754]], "relaxed_in": "r²SCAN", "starting_structure": "a guess, made by putting other elements into another crystal's structure, and relaxing or resizing it with learned potentials"}, "ground_state": {"method": "r²SCAN", "program": "dft", "energy_above_hull_meV_per_atom": 0, "magnetic_order": "antiferromagnetic"}, "notes_on_the_results": {"notes": ["With 2% less and more volume (steps of 0.02 in ln V), and the shape and atoms relaxed, in the same magnetic order, the pressure changes by +3.72 and −3.29 GPa, which is a bulk modulus of 175 GPa. Each 1% of volume changes a by 0.33% and c by 0.33%.", "The integral of the spin density's size, which is 1.07 μB per atom, changes by −2.86% when squeezed and by +3.17% when stretched, so d ln m/d ln V is 1.51."]}, "run_times": {"this_property": ["r²SCAN relaxation in a fixed cell, 5 runs (24 atoms, 288 k-points, spin-polarised): from 39 s (3 steps) to 58 s (4 steps) on 16 vCPUs (AMD EPYC), summing to 4.2 min."]}}